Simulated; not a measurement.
{"formula": "C4H6N4O", "space_group": "P2_1/c", "property": "refractive index and optical absorption", "method": {"name": "r²SCAN+rVV10 by independent particles, moved to HSE06's gap, without excitons, local fields, phonons or spin–orbit coupling", "program": "dft", "known_error": "In our tests on three crystals of molecules or rare-gas atoms the refractive index was 6 to 9% too high, partly because their relaxed cells are denser than the measured ones."}, "notes": ["Local fields, which are strong in a molecule or a molecular ion, would lower the index most along its bonds, and can halve the birefringence, though they hardly changed a carbonate's.", "The onsets rest on HSE06's gap, which is too narrow in such crystals, and leave out excitons, which lower a real edge and so take back much of that error, or reverse it. In our two tests, that gap lay 0.3 and 0.4 eV above the measured edge of absorption.", "Coordinates of k are in the reciprocal axes of the conventional cell.", "The remaining notes are on the crystal's structure and ground state.", "In a crystal of molecules, the gap in r²SCAN+rVV10 was typically 35 to 45% narrower than by G₀W₀ in our tests."], "caution": "The crystal's structure or ground state is in some doubt; see the notes after the results.", "values": {"refractive_index_at_long_wavelengths": 1.83, "electronic_permittivity": 3.36, "refractive_index_at_589_nm": 1.88, "refractive_index_at_589_nm_by_polarisation": {"at 22° from c": 1.52, "at 45° from a": 1.96, "along b": 2.11}, "birefringence_at_long_wavelengths": 0.52, "birefringence_at_589_nm": 0.586, "abbe_number": 23, "onset_of_direct_absorption_at_1_per_μm_eV": 4.7, "onset_above_band_gap_eV": 0.08, "onset_of_direct_absorption_at_10_per_μm_eV": 4.91, "direct_absorption_at_589_nm_per_μm": 0, "efficiency_of_an_ideal_solar_cell_0.5_μm_thick_by_direct_absorption_percent": 0.0}, "structure": {"cell": {"a": 7.547, "b": 9.661, "c": 7.231, "beta": 113.1}, "sites": [["C", "4e", 0.0277, 0.2375, 0.1955], ["C", "4e", 0.2321, 0.6471, 0.0325], ["C", "4e", 0.247, 0.6044, 0.5183], ["C", "4e", 0.3333, 0.7307, 0.6016], ["H", "4e", 0.0038, 0.5251, 0.291], ["H", "4e", 0.2032, 0.0458, 0.6122], ["H", "4e", 0.2543, 0.1715, 0.9175], ["H", "4e", 0.2698, 0.1476, 0.3996], ["H", "4e", 0.4327, 0.5206, 0.2338], ["H", "4e", 0.4737, 0.7314, 0.7233], ["O", "4e", 0.3175, 0.0143, 0.0665], ["N", "4e", 0.0528, 0.6426, 0.8834], ["N", "4e", 0.0618, 0.6146, 0.3683], ["N", "4e", 0.2053, 0.2382, 0.3395], ["N", "4e", 0.3059, 0.5214, 0.1093]], "relaxed_in": "r²SCAN+rVV10", "starting_structure": "a measured one from the Crystallography Open Database"}, "ground_state": {"method": "r²SCAN+rVV10", "program": "dft", "energy_above_hull_meV_per_atom": 61, "magnetic_order": "none"}, "notes_on_the_results": {"notes": ["Every transition is moved up by 0.81 eV, which makes the least direct gap 4.69 eV, as in HSE06. The band gap in HSE06 is 4.61 eV, and without phonons nothing is absorbed between the two.", "The transition across r²SCAN+rVV10's least direct gap, at a point near k = (0, 0.33, 0), is weak: its Kane energy 2|p|²/m is 0.27 eV, as a mean over polarisations. Several states lie at each end, and the Kane energy is summed over those at one end. The first transition at that point whose mean Kane energy is 1 eV or more lies 0.29 eV higher.", "Some polarisation reaches 1 per μm at 4.69 eV, and at 4.87 eV all of them do, a spread of 0.18 eV. The first polarisation lies at 33° from a and the last at 10° from c, 90° apart.", "Up to 12 eV, the mean ε₂, smoothed by 0.1 eV, has peaks of 6.5 at 5.1 eV, 3.9 at 6.0 eV, 3.1 at 7.2 eV and 1.3 at 9.6 eV.", "The remaining notes are on the crystal's structure and ground state.", "Learned potentials relaxed some other structures of this formula and put them higher, and DFT didn't calculate them, so one may still be lower."]}, "run_times": {"this_property": ["HSE06 single point with band energies (60 atoms, 12 k-points, bands at 8 k-points): 21 s on 16 vCPUs (AMD EPYC).", "r²SCAN+rVV10 single point with independent-particle optics (60 atoms, 40 k-points, 225 bands, k·p interpolation between the k-points): 39 s on 16 vCPUs (Intel Xeon).", "r²SCAN+rVV10 single point with independent-particle optics (60 atoms, 40 k-points, 1 k-point for the optics, 85 empty bands): 28 s on 16 vCPUs (Intel Xeon).", "Together these used 23 vCPU-minutes."]}}